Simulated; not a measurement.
{"material": "amorphous SiO₂/largely crystalline HfO₂ with an oxide layer of 50% Ga and 50% Yb", "family": "dipole layers between amorphous silica and largely crystalline hafnia", "design": {"dopant": "Ga", "codopant": "Yb", "share": 50}, "added_cations_1e14_per_cm2": {"Ga": 3.63, "Yb": 3.63}, "method": "Learned potentials made this structure. NEP89 quenched the two films, and PET-MAD relaxed them, and then, with every mass set to 25 u, melted the middle of the stack at 5000 K, held it at 3200 K for 4.5 ps, cooled it to 1400 K in 9 ps and then to 100 K, and relaxed it. r²SCAN in VASP at 420 eV (PAW, Γ point, dipole correction) then relaxed it for up to 12 steps, towards 0.12 eV/Å. Atoms tagged 0 stayed where the potentials put them, and those tagged 2 moved as one body. A threshold shift is the vacuum step of a blank, which is the same stack with a layer of HfO₂, less this stack's. The learned potential is poor for open 4f shells, so it melted Lu in place of Yb, and only the DFT relaxation tells the two apart. There Yb is trivalent, with its 4f electrons held in the core, so their levels are left out of the gap. Our DFT code has no PAW file of Eu, Gd or Yb with 4f in the core, so VASP calculated these cells. The undoped ones are our DFT code's.", "check_against_measurements": "This method missed its check: for six elements, differences between mean shifts were 0.32 V off, where 0.25 was allowed and predicting no change gives 0.44. That supports a large change's direction, and not its size. The other quantities are unchecked. No measured shift was compared for Ga. No measured shift was compared for Yb.", "limits": "There is no silicon channel, gate metal or fixed charge, and the layer was put at the interface by hand. The potentials have no explicit long-range electrostatics. PET-MAD's energies favour large dipoles more than r²SCAN's do, so it probably exaggerates differences between layers. The slab's free faces can set its gap. The melt's height is fixed by an assumed volume for each oxide, which the added thickness mostly repeats.", "note": "This is one small glass. Its step scatters from glass to glass by 0.6 to 1.2 V, depending on the layer, so only the mean of many is a prediction. A state's shares are of its weight inside VASP's PAW spheres, and another division would give other shares.", "zero_of_the_shifts": "The blank only adds HfO₂ to HfO₂, which should shift nothing, yet its vacuum step lies 0.26 ± 0.05 V from that of the stack with no layer, for an unknown cause. So the zero of these shifts is unsure by about that much, and those from the blank were mostly more negative than the measured ones.", "threshold_shift_of_all_cells_V": {"mean": 0.029, "standard_error": 0.077, "cells": 128, "mean_from_the_stack_with_no_layer": 0.294}, "r2SCAN": {"vacuum_step_hafnia_less_silica_eV": -0.696, "slab_gap_eV": 3.99, "highest_filled_state_shares": {"O": 0.91, "Si": 0.0, "Hf": 0.07, "Ga": 0.01, "Yb": 0.01}, "lowest_empty_state_shares": {"O": 0.34, "Si": 0.04, "Hf": 0.3, "Ga": 0.17, "Yb": 0.15}, "threshold_shift_V": -0.188, "largest_force_left_eV_per_angstrom": 0.661, "dopants": {"Ga": {"effective_coordination_number": 4.14, "oxygen_bond_angstrom": 1.883, "share_of_its_oxygens_on_Si": 0.23, "share_of_its_oxygens_on_Hf": 0.92}, "Yb": {"effective_coordination_number": 4.2, "oxygen_bond_angstrom": 2.132, "share_of_its_oxygens_on_Si": 0.44, "share_of_its_oxygens_on_Hf": 0.62}}, "Si_O_Si_bridges": 43, "oxygens_on_one_Si": 10, "O_O_bonds": 0}, "structure_from_the_learned_potentials": {"cell_angstrom": [10.5, 10.5, 29.0], "elements": "O Si O O O O Si O O O Si O O Si O O Si Si Si O O Si O O O Si Si O Si O O O Si O O Si Si O O Si O Si O Si O O O O Si Si O O Si O O Si O O Si O O O O O O O Si O O O Si O O O Hf O O O O O Hf O O Hf O O Hf O O O Hf O O O Hf O O O Hf O Hf O O O O O O O O O O O Hf O O Hf Hf Hf O O Hf O O Hf Hf Hf Hf Hf Hf Hf O O O Hf Hf Hf O O O O O O Hf O O Ga O Yb Ga O O Yb O O O Yb Ga Ga O O Yb O O O", "tags": "01001000101100110111010010110011010010011000100000010010000101110110111111221222111211221221211221211122211212222211212222212122211111112111121211111111111111111111", "positions_angstrom": [[7.891, 5.193, 6.471], [7.227, 2.879, 11.397], [6.822, 0.282, 8.2], [1.609, 0.13, 8.151], [4.071, 2.705, 9.868], [0.536, 1.276, 6.029], [8.693, 3.921, 7.135], [8.406, 7.182, 8.172], [1.096, 9.62, 11.258], [0.491, 7.145, 8.064], [9.289, 4.54, 10.235], [7.655, 1.922, 10.09], [2.058, 3.404, 5.521], [9.74, 7.282, 9.111], [9.776, 6.156, 10.292], [7.02, 8.9, 10.087], [4.563, 2.6, 8.409], [2.194, 8.403, 11.474], [9.436, 1.454, 16.359], [8.036, 4.283, 11.203], [5.439, 8.671, 7.904], [10.155, 10.039, 10.559], [3.94, 5.146, 5.382], [1.858, 6.798, 5.791], [2.015, 5.247, 9.544], [4.308, 0.776, 6.081], [4.695, 4.787, 11.627], [1.457, 7.305, 12.462], [6.03, 9.64, 9.054], [7.02, 7.79, 5.998], [6.112, 10.117, 12.206], [3.92, 1.199, 12.023], [7.302, 1.797, 8.467], [9.795, 8.764, 9.659], [4.41, 7.724, 5.636], [0.564, 7.515, 6.468], [7.456, 9.189, 11.628], [9.622, 7.086, 5.84], [4.414, 2.258, 5.332], [3.209, 2.353, 11.133], [8.882, 10.04, 11.63], [1.221, 1.483, 8.953], [6.127, 2.892, 8.507], [3.434, 6.524, 6.118], [9.836, 2.778, 17.207], [3.928, 3.719, 7.455], [5.436, 10.142, 5.723], [4.317, 1.161, 7.672], [8.194, 6.815, 6.592], [3.628, 3.622, 5.866], [8.135, 2.38, 7.183], [0.24, 0.742, 15.673], [0.884, 2.815, 6.45], [3.536, 6.479, 7.728], [10.281, 0.888, 9.631], [1.424, 10.497, 6.529], [8.848, 4.271, 8.696], [2.868, 0.084, 5.793], [5.616, 8.594, 6.287], [0.031, 3.805, 10.902], [0.703, 9.109, 6.21], [4.877, 5.807, 12.827], [1.899, 1.77, 10.42], [4.806, 10.224, 9.972], [10.112, 3.799, 6.362], [3.164, 3.857, 11.882], [3.222, 6.258, 9.312], [1.507, 2.741, 7.966], [4.471, 5.622, 10.218], [7.474, 7.906, 12.548], [4.585, 10.282, 11.576], [2.73, 7.65, 10.12], [6.378, 7.306, 17.88], [1.355, 8.49, 15.82], [10.151, 0.645, 22.139], [8.403, 10.029, 21.852], [8.904, 8.461, 18.094], [6.651, 9.707, 23.663], [8.402, 7.306, 21.66], [8.398, 2.056, 21.652], [1.652, 1.722, 19.524], [8.986, 0.418, 17.557], [3.229, 6.393, 17.224], [4.9, 8.56, 23.241], [2.88, 3.331, 19.118], [5.018, 4.861, 18.57], [1.399, 8.562, 23.244], [1.399, 4.783, 21.854], [5.523, 1.385, 14.911], [4.9, 10.03, 21.849], [8.4, 3.307, 23.238], [0.966, 5.115, 17.912], [8.401, 4.781, 21.852], [10.26, 1.068, 20.047], [6.257, 2.604, 16.41], [3.151, 2.014, 23.608], [3.155, 7.266, 23.617], [1.356, 0.531, 17.936], [6.65, 5.894, 22.143], [2.287, 3.031, 16.225], [8.161, 7.194, 19.517], [10.032, 6.328, 20.042], [4.898, 4.782, 21.853], [6.647, 7.266, 23.611], [6.649, 2.015, 23.606], [7.719, 4.11, 16.139], [4.626, 2.068, 17.589], [4.896, 7.307, 21.657], [3.147, 6.173, 20.04], [4.898, 2.056, 21.652], [10.146, 2.013, 23.611], [1.4, 10.031, 21.851], [3.15, 0.645, 22.137], [1.397, 7.309, 21.662], [6.871, 2.903, 18.422], [4.957, 2.598, 19.417], [8.402, 8.559, 23.243], [9.733, 4.769, 16.8], [3.149, 9.708, 23.664], [1.396, 2.058, 21.654], [4.899, 3.307, 23.238], [10.152, 9.706, 23.667], [10.147, 7.264, 23.62], [1.335, 6.549, 19.265], [10.15, 5.897, 22.146], [0.019, 9.43, 17.2], [1.398, 3.309, 23.24], [6.652, 0.644, 22.136], [3.149, 5.897, 22.145], [6.534, 5.462, 17.034], [6.6, 8.535, 19.983], [5.094, 4.246, 16.115], [6.343, 0.844, 19.888], [7.47, 8.562, 16.479], [4.994, 6.917, 19.502], [3.277, 4.336, 17.344], [6.649, 4.455, 23.666], [6.693, 5.929, 20.107], [3.275, 10.437, 16.142], [8.099, 1.603, 15.447], [1.296, 8.275, 18.345], [10.149, 4.454, 23.668], [3.104, 8.343, 16.871], [3.148, 4.455, 23.668], [9.291, 8.758, 15.595], [5.055, 10.221, 15.674], [5.724, 3.534, 11.562], [0.119, 7.584, 14.429], [7.082, 0.845, 13.998], [3.584, 9.092, 12.101], [7.548, 2.01, 12.7], [1.385, 5.222, 11.433], [6.206, 10.078, 17.237], [6.956, 6.824, 15.491], [6.767, 9.599, 14.732], [8.34, 1.613, 19.327], [2.032, 1.262, 16.327], [5.682, 9.791, 19.025], [4.536, 8.356, 15.415], [4.173, 8.704, 18.668], [5.814, 7.43, 13.83], [8.438, 5.736, 17.961], [3.343, 0.912, 20.027], [10.268, 5.75, 15.193]]}, "structure_after_r2SCAN": {"cell_angstrom": [10.5, 10.5, 29.0], "elements": "O Si O O O O Si O O O Si O O Si O O Si Si Si O O Si O O O Si Si O Si O O O Si O O Si Si O O Si O Si O Si O O O O Si Si O O Si O O Si O O Si O O O O O O O Si O O O Si O O O Hf O O O O O Hf O O Hf O O Hf O O O Hf O O O Hf O O O Hf O Hf O O O O O O O O O O O Hf O O Hf Hf Hf O O Hf O O Hf Hf Hf Hf Hf Hf Hf O O O Hf Hf Hf O O O O O O Hf O O Ga O Yb Ga O O Yb O O O Yb Ga Ga O O Yb O O O", "tags": "01001000101100110111010010110011010010011000100000010010000101110110111111221222111211221221211221211122211212222211212222212122211111112111121211111111111111111111", "positions_angstrom": [[7.891, 5.193, 6.471], [7.323, 2.986, 11.295], [6.822, 0.282, 8.2], [1.609, 0.13, 8.151], [4.042, 2.72, 9.853], [0.536, 1.276, 6.029], [8.693, 3.921, 7.135], [8.406, 7.182, 8.172], [1.115, 9.609, 11.162], [0.491, 7.145, 8.064], [9.284, 4.625, 10.212], [7.708, 1.957, 10.05], [2.058, 3.404, 5.521], [9.74, 7.282, 9.111], [9.775, 6.207, 10.306], [7.031, 8.917, 10.078], [4.563, 2.6, 8.409], [2.332, 8.487, 11.221], [10.56, 1.641, 15.96], [7.932, 4.473, 11.055], [5.439, 8.671, 7.904], [10.146, 10.045, 10.525], [3.94, 5.146, 5.382], [1.858, 6.798, 5.791], [2.017, 5.41, 9.771], [4.308, 0.776, 6.081], [4.739, 4.711, 11.602], [1.73, 7.288, 12.161], [6.03, 9.64, 9.054], [7.02, 7.79, 5.998], [6.165, 10.084, 12.239], [3.979, 1.213, 12.043], [7.302, 1.797, 8.467], [9.769, 8.781, 9.63], [4.41, 7.724, 5.636], [0.564, 7.515, 6.468], [7.444, 9.14, 11.642], [9.622, 7.086, 5.84], [4.414, 2.258, 5.332], [3.23, 2.318, 11.137], [8.877, 10.058, 11.626], [1.221, 1.483, 8.953], [6.127, 2.892, 8.507], [3.434, 6.524, 6.118], [10.938, 2.955, 16.852], [3.928, 3.719, 7.455], [5.436, 10.142, 5.723], [4.317, 1.161, 7.672], [8.194, 6.815, 6.592], [3.628, 3.622, 5.866], [8.135, 2.38, 7.183], [1.348, 0.942, 15.244], [0.884, 2.815, 6.45], [3.536, 6.479, 7.728], [10.273, 0.905, 9.614], [1.424, 10.497, 6.529], [8.848, 4.271, 8.696], [2.868, 0.084, 5.793], [5.616, 8.594, 6.287], [-0.034, 3.837, 10.92], [0.703, 9.109, 6.21], [4.991, 5.642, 12.86], [1.905, 1.747, 10.43], [4.857, 10.295, 9.986], [10.112, 3.799, 6.362], [3.207, 3.811, 11.902], [3.265, 6.301, 9.332], [1.507, 2.741, 7.966], [4.505, 5.602, 10.226], [7.481, 7.758, 12.397], [4.67, 10.304, 11.601], [2.952, 7.843, 9.875], [7.441, 7.41, 17.494], [2.428, 8.659, 15.488], [11.282, 0.852, 21.661], [9.535, 10.236, 21.374], [9.96, 8.66, 17.684], [7.783, 9.914, 23.186], [9.534, 7.512, 21.182], [9.53, 2.262, 21.175], [2.763, 1.885, 19.058], [10.107, 0.623, 17.159], [4.284, 6.592, 16.868], [6.032, 8.766, 22.763], [3.916, 3.515, 18.643], [6.028, 4.952, 18.228], [2.531, 8.768, 22.767], [2.531, 4.989, 21.377], [6.602, 1.507, 14.636], [6.032, 10.237, 21.372], [9.531, 3.513, 22.761], [2.061, 5.298, 17.397], [9.532, 4.987, 21.375], [11.369, 1.268, 19.58], [7.321, 2.859, 15.907], [4.283, 2.221, 23.13], [4.286, 7.472, 23.139], [2.49, 0.676, 17.484], [7.782, 6.101, 21.666], [3.413, 3.2, 15.761], [9.314, 7.4, 19.105], [11.172, 6.496, 19.601], [6.03, 4.989, 21.376], [7.779, 7.473, 23.134], [7.781, 2.221, 23.129], [8.871, 4.288, 15.738], [5.746, 2.363, 17.13], [6.028, 7.513, 21.179], [4.26, 6.376, 19.596], [6.03, 2.262, 21.175], [11.278, 2.22, 23.134], [2.531, 10.238, 21.374], [4.281, 0.852, 21.66], [2.528, 7.515, 21.184], [7.963, 3.288, 17.964], [6.016, 2.862, 18.978], [9.533, 8.765, 22.765], [10.837, 4.901, 16.301], [4.28, 9.914, 23.187], [2.528, 2.265, 21.177], [6.03, 3.513, 22.761], [11.284, 9.912, 23.19], [11.279, 7.47, 23.143], [2.458, 6.688, 18.798], [11.281, 6.103, 21.669], [1.078, 9.605, 16.834], [2.53, 3.516, 22.763], [7.784, 0.85, 21.659], [4.28, 6.104, 21.668], [7.766, 5.478, 17.007], [7.719, 8.712, 19.56], [6.246, 4.601, 15.685], [7.5, 1.102, 19.398], [8.517, 8.617, 16.027], [6.092, 7.149, 19.092], [4.366, 4.52, 16.891], [7.781, 4.662, 23.188], [7.834, 6.084, 19.6], [4.397, 10.549, 15.714], [9.243, 1.826, 15.031], [2.365, 8.45, 17.968], [11.281, 4.661, 23.191], [4.161, 8.551, 16.551], [4.28, 4.662, 23.19], [10.369, 8.904, 15.24], [6.187, 10.283, 15.24], [5.766, 3.435, 11.536], [1.169, 7.697, 14.164], [8.192, 0.966, 13.703], [3.588, 9.162, 12.019], [8.05, 2.316, 12.528], [1.389, 5.14, 11.654], [7.299, 10.151, 16.827], [8.102, 6.827, 15.24], [7.919, 9.756, 14.355], [9.484, 1.928, 18.85], [3.166, 1.415, 15.859], [6.812, 10.005, 18.624], [5.623, 8.399, 15.123], [5.272, 8.896, 18.303], [6.456, 6.802, 13.93], [9.693, 5.947, 17.547], [4.483, 1.136, 19.555], [11.374, 5.737, 14.6]]}, "run_times": ["melt and quench of 2 cells with the learned potential PET-MAD, 64 runs (164 atoms): 2,583 to 5,877 s each on 4 vCPUs (AMD EPYC, Intel Xeon).", "r²SCAN relaxation in VASP, 128 runs (164 atoms): 961 to 6,635 s each on 16 vCPUs (AMD EPYC, Intel Xeon).", "HSE06 single point in VASP, 4 runs (164 atoms): 1,147 to 1,885 s each on 16 vCPUs (AMD EPYC, Intel Xeon)."]}